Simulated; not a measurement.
{"formula": "AgCuCdGeSe4", "space_group": "I-4", "property": "point defect", "of": {"defect": "Sr on Ag's site"}, "method": {"name": "DD-RSH-CAM supercell at one k-point, with the atoms held where r²SCAN+rVV10 left them after a search in PBEsol, and corrected for its size", "program": "VASP 6.6.1, with our DFT code for the band gap and the permittivities, and pydefect 0.10.1 for the correction", "known_error": "Seventeen donors' levels were 0.19 eV from measured ones on average, but the six deeper than 0.1 eV were 0.4 off and the worst 1.7."}, "notes": ["Those differ slightly, which adds to the error of any difference between the runs, and can by itself fail a check.", "Charges from +1 to −1 were calculated, in a supercell of 48 atoms whose images lie 10.9 Å apart. There, at one mean-value k-point, away from Γ, VASP relaxed eleven defect structures with PBEsol, and then, with r²SCAN+rVV10, the best at each charge that the defect held. A relaxation stops, often at its first step in the second functional, once it is predicted to gain under 4 meV more in the first or 8 meV in the second, and that gain is counted. One that runs out of steps may have up to 50 meV left. The size correction (after Kumagai and Oba) uses a static permittivity of 11.8 to 12.9 by axis, from our DFT code's perturbation theory with r²SCAN. That functional gives this crystal a direct gap of only 0.16 eV, so the permittivity is a rough one, from a coarse k-mesh that avoids the points of high symmetry.", "A shallow level's depth isn't the hybrid's own, since the model takes its mass and permittivity from the study in r²SCAN.", "The remaining notes are on the crystal's structure and ground state.", "r²SCAN+rVV10 puts Cu's and Ag's filled d levels too high, so such a compound's gap is typically 0.6 to 1.1 eV too narrow, and can close."], "caution": "Some of these results are doubtful; see the notes after them.", "structure": {"cell": {"a": 5.863, "c": 11.303}, "sites": [["Ag", "2a", 0, 0, 0], ["Cu", "2b", 0, 0, 0.5], ["Cd", "2c", 0, 0.5, 0.25], ["Ge", "2d", 0, 0.5, 0.75], ["Se", "8g", 0.2134, 0.2544, 0.6222]], "relaxed_in": "r²SCAN+rVV10", "starting_structure": "a calculated one from the Open Quantum Materials Database"}, "values": {"host_band_gap_eV": 1.12, "stable_charges": [1, 0], "further_charges_may_be_stable": true, "transition_levels": [{"charges": "+1/0", "above_valence_band_eV": 1.12, "below_conduction_band_eV": 0.0, "kind": "shallow donor"}]}, "ground_state": {"method": "r²SCAN+rVV10", "program": "our DFT code", "energy_above_hull_meV_per_atom": 13, "magnetic_order": "none"}, "notes_on_the_results": {"notes": ["VASP then ran DD-RSH-CAM on two of the defect's structures and on the perfect cell, with the atoms held. Those are the states that were stable in r²SCAN or might become so, and the hybrid hasn't tested any other charge. The valence-band top is the perfect cell's highest level, moved by r²SCAN's step from its k-point to the true top, and the gap of 1.1 eV is DD-RSH-CAM's by our DFT code. DD-RSH-CAM's share of exact exchange falls from 100% at short range to 9% at long range, which is the inverse of the crystal's electronic permittivity, and is half way between at 0.4 Å. In our tests DD-RSH-CAM gives Cu₂O its measured gap, but makes those of CuCl, CuBr and CuI 0.5 to 0.8 eV too wide.", "As the Fermi level rises through the gap, the defect's charge goes from +1 to 0. (+1/0) is shallow: no deeper state of its electron was found, and a hydrogen-like model with a calculated band mass of 0.081 free-electron masses binds it by under 0.01 eV. No negative state was found to be stable in the gap.", "Counting from the valence-band top, the study from r²SCAN+rVV10's energies, in HSE06's gap of 0.8 eV, has (+1/0) shallow, under 0.01 eV from the conduction-band bottom by a hydrogen-like model.", "At a charge of +1, it has 4 Se at 2.92 Å, where Ag had 4 Se at 2.61 Å.", "At a charge of −1 at least one starting structure didn't settle, or rearranged the whole cell, and is left out. At a charge of −1 the extra electrons spread widely from each of the search's usual starting structures that settled in PBEsol, whose conduction band lies too low. So four distorted starting structures were relaxed again at a k-point where that band lies 0.27 eV higher. The lowest structure that kept those electrons localised is the best at that charge back at the usual k-point, but its distortion reaches too far for this cell. A DX centre isn't ruled out.", "With so narrow a gap in r²SCAN the bands are far from parabolic, so the band mass is rough, and so is a shallow level's depth. Only the nearest neighbours are listed, so longer bonds may be left out."]}, "run_times": {"this_property": ["Our DFT code, r²SCAN DFPT permittivity and Born charges with their ground state (8 atoms, 200 k-points, 8×8×8 k-mesh for the density and further k-points of its own for the field's response): 3.0 min on 16 vCPUs (AMD EPYC).", "Our DFT code, RPA@r²SCAN dielectric matrix at one q-point with its ground state (8 atoms, 4 k-points, 810 empty bands, 150 eV screening cutoff): 19 s on 16 vCPUs (AMD EPYC).", "Our DFT code, DD-RSH-CAM single point (8 atoms, 75 k-points): 71 s on 16 vCPUs (AMD EPYC).", "Our DFT code, DD-RSH-CAM's screened stand-in single point with band energies (8 atoms, 75 k-points, bands at 1 k-point): 78 s on 16 vCPUs (AMD EPYC).", "Our DFT code, r²SCAN single point, 2 runs (8 atoms): 11 s (4×4×4 k-mesh) and 22 s (200 k-points) on 4 vCPUs (AMD EPYC).", "Our DFT code, r²SCAN single point with band energies, 3 runs (8 atoms): from 16 s (128 k-points, bands at 3 k-points) to 35 s (128 k-points, bands at 97 k-points) on 4 vCPUs (AMD EPYC), summing to 67 s.", "Our DFT code, HSE06 single point with band energies, 2 runs (8 atoms, 75 k-points): 71 s (bands at 3 k-points) and 2.5 min (bands at 1 k-point) on 16 vCPUs.", "Our DFT code, HSE06 single point (8 atoms, 75 k-points): 42 s on 16 vCPUs (AMD EPYC).", "Our DFT code, r²SCAN DFPT permittivity and Born charges with their ground state (8 atoms, 4×4×4 k-mesh): 3.6 min on 16 vCPUs (AMD EPYC).", "Our DFT code, r²SCAN DFPT Γ-point phonons with their ground state (8 atoms, 4×4×4 k-mesh): 11 min on 16 vCPUs (AMD EPYC).", "pydefect, finite-size charge corrections, 12 runs: 2 to 3 s each on 4 vCPUs (AMD EPYC), summing to 34 s.", "Its runs, timed or not, include those on the perfect crystal, and the semilocal search for the defect's structures."]}}